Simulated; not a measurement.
{"formula": "NaTa3O8", "space_group": "Ibam", "property": "point defect", "of": {"defect": "O vacancy", "site": ["O", "16k", 0.1947, 0.358, 0.2968]}, "method": {"name": "r²SCAN supercell at one k-point, searched from several starting structures in PBEsol, corrected for its size, and set against HSE06's band edges", "program": "VASP 6.6.1, with our DFT code for the band edges and the permittivity, and pydefect 0.10.1 for the correction", "known_error": "Seven anion vacancies' levels were 0.6 eV from measured ones on average; formation energies were 0.5 eV off for Schottky and Frenkel pairs, nearly all in halides, and a like calculation of neutral oxygen vacancies was 0.8 eV off."}, "notes": ["Charges from +2 to 0 were calculated, in a supercell of 96 atoms whose images lie 10.1 Å apart. There, at one mean-value k-point, away from Γ, VASP relaxed nine defect structures with PBEsol, and then, with r²SCAN, the best at each charge that the defect held. A relaxation stops, often at its first step in the second functional, once it is predicted to gain under 4 meV more in the first or 8 meV in the second, and that gain is counted. One that runs out of steps may have up to 50 meV left. The size correction (after Kumagai and Oba) uses a static permittivity of 22 to 74 by axis. Of three sites it is on the one that is lowest at a charge of +2, by 0.04 and 1.17 eV in PBEsol. Its other charges were started only there, and on another site its levels may differ.", "Only the nearest neighbours are listed, so longer bonds may be left out. In such a compound of Ta, HSE06's gap may be too wide as well as too narrow, and the levels' depths err with it. The edges' error also passes into the formation energies of charged states, and of those with a shallow or localised carrier.", "The remaining notes are on the crystal's structure and ground state.", "A real form can lie above another if it is made at high pressure or temperature. DFT can also misrank two forms, as r²SCAN puts rutile above anatase, and hcp Co above bcc.", "In a wide-gap oxide of Ti, V, Nb, Ta, Mo or W, the gap in r²SCAN is typically 0 to 15% below the measured edge of absorption, by our tests."], "caution": "Some of these results are doubtful; see the notes after them.", "values": {"host_band_gap_eV": 4.23, "stable_charges": [2, 1], "further_charges_may_be_stable": true, "transition_levels": [{"charges": "+2/+1", "above_valence_band_eV": null, "below_conduction_band_eV": null}], "formation_energy_with_fermi_level_at_valence_band_top_eV": {"+2": -6.35, "+1": null}, "formation_energy_with_fermi_level_in_mid_gap_eV": -2.12, "growth_for_these_energies": {"favours_the_defect": "most", "chemical_potentials_from_elements_at_0_K_eV": {"O": -4.06}, "in_equilibrium_with": ["the phases into which the crystal would decompose, in its place", "solid Ta₂O₅ (structure by analogy)", "solid Na₂Ta₄O₁₁ from the Materials Project", "solid NaTa₄O₈ from the Materials Project"]}, "opposite_growth": {"chemical_potentials_from_elements_at_0_K_eV": {"O": -1.1}, "in_equilibrium_with": ["the phases into which the crystal would decompose, in its place", "O₂ gas at 1000 K and 1 bar"], "adds_to_formation_energy_eV": 2.96}, "unpaired_electrons": {"+2": 0, "+1": 1}}, "structure": {"cell": {"a": 7.244, "b": 10.411, "c": 7.024}, "sites": [["Na", "4a", 0, 0, 0.25], ["Ta", "4b", 0.5, 0, 0.25], ["Ta", "8j", 0.2395, 0.2628, 0], ["O", "8j", 0.0112, 0.8272, 0], ["O", "8j", 0.115, 0.4298, 0], ["O", "16k", 0.1947, 0.358, 0.2968]], "relaxed_in": "r²SCAN", "starting_structure": "a measured one from the Crystallography Open Database"}, "ground_state": {"method": "r²SCAN", "program": "our DFT code", "energy_above_hull_meV_per_atom": 8, "magnetic_order": "none"}, "notes_on_the_results": {"notes": ["Aligned by the mean electrostatic potential, HSE06's valence-band top lies 0.71 eV below r²SCAN's, and its conduction-band bottom 0.33 eV above r²SCAN's, whose gap is 3.20 eV with the supercell's settings. These values leave out spin–orbit coupling, which hardly changes the ground state's gap. Unless it is said below, a deep level stays put while those edges move, so its depth changes by that edge's shift.", "It isn't known whether the defect can turn negative.", "At a charge of +2, one O atom nearby moves 1.2 Å, to lie between two empty sites, and then has 2 Ta at 1.93 Å. At a charge of +1 the defect has the localised electron. 45% of its orbital is on one Ta, with 23% in all on two more Ta nearby. The first Ta's 6 bonds to O, of 1.90 to 2.23 Å, change by between −0.07 and +0.23 Å. The Ta moves 0.25 Å relative to those neighbours.", "At a charge of 0 it or the atoms near it can rearrange, but the best such structure that was found misses being stable by 0.37 eV where it comes nearest: its 3 nearest Ta (at first 1.96 to 2.33 Å away) move by up to 0.2 Å inwards, and its nearest O (at first 2.29 Å away) moves about 0.1 Å inwards.", "These energies put the crystal 6 meV per atom above its competing phases of other formulas, which is within the functional's error, so it is taken as level with them, which narrows the chemical potentials' range or fixes them.", "The following capture's numbers are only for information, and aren't settled, since the energy of one of its two charges isn't. At a charge of +1 the defect can capture a hole from the valence-band top, which frees 3.47 eV. The atoms then move, by 6.5 amu^½ Å in mass-weighted distance, and give 1.14 eV to phonons, so the emission peaks at 2.33 eV. Of that relaxation, 0.31 eV is the correction for the cell's size, mostly for the ions' polarisation beyond it. The motion and its forces are only those within the cell. By the forces that set off that motion, the phonons' mean energy is 52 meV, and so the Huang–Rhys factor is 22. That makes the band 0.58 eV wide at half its height in the cold, and 0.66 eV at 300 K. The two states' parabolas cross 1.2 eV up, which is the classical barrier to capture without light. Any error in HSE06's gap passes into these energies.", "These further numbers aren't settled. By r²SCAN's own states, at +2, +1 and 0, without the trapped one, the metastable (+1/0) lies 0.50 eV below the conduction-band bottom, and (+2/0) lies 0.20 eV below the conduction-band bottom.", "At a charge of +1 the electron is loosely trapped. In our tests such ones came out up to 1.1 eV deeper than in HSE06, so that charge's energy and levels aren't settled. Whether a charge more negative than +1 is stable isn't known, since that turns on an energy that this method can't give.", "These numbers aren't settled, and are only for information. With the Fermi level at the valence-band top, the formation energy came out at −2.88 eV at a charge of +1 and 1.34 eV or less at 0. A bound isn't a run's energy, but that of the next charge with a weakly bound carrier added. A localised carrier's energy is from an orbital of the distorted cell without it, and moves with its band edge from r²SCAN to HSE06. Counted from the valence-band top, the runs put the level (+2/+1) at 3.47 eV.", "O₂ is taken as no richer than at 1000 K and 1 bar, and all else is at 0 K. With the Fermi level less than 3.18 eV above the valence-band top its energy is below zero, so it would form until it had pushed the Fermi level back.", "The remaining notes are on the crystal's structure and ground state.", "The crystal lies 8 meV per atom above another structure of this formula, one built by analogy with a form of LiTa₃O₈, in space group C2/c."]}, "run_times": {"this_property": ["Our DFT code, r²SCAN single point (24 atoms, 48 k-points): 17 s on 4 vCPUs (Intel Xeon Platinum 8488C).", "Our DFT code, HSE06 single point with band energies (24 atoms, 3×3×3 k-mesh, bands at 3 k-points): 69 s on 16 vCPUs (Intel Xeon).", "Our DFT code, r²SCAN single point with band energies (24 atoms, 4×4×4 k-mesh, bands at 4 k-points): 18 s on 4 vCPUs (Intel Xeon).", "Our DFT code, r²SCAN DFPT Γ-point phonons, permittivity and Born charges with their ground state (24 atoms, 48 k-points, further k-points of its own for the field's response): 2.7 min on 4 vCPUs (Intel Xeon 6975P-C).", "pydefect, finite-size charge corrections, 12 runs: 2 to 3 s each on 4 vCPUs, summing to 26 s.", "Its runs, timed or not, include those on the perfect crystal, and any on an element, but not those behind its hull of competing phases."]}}